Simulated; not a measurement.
{"formula": "SrCoF5", "space_group": "C2/c", "property": "effective masses", "method": {"name": "r²SCAN+U without spin–orbit coupling or phonons, as the bare bands' conductivity masses, averaged over each edge's carriers at 300 K", "program": "The DFT code and BoltzTraP2 26.3.1"}, "notes": ["A carrier's mass is the harmonic mean over directions.", "The distance to the next band is the least at one k-point, among the states within 0.1 eV of the edge.", "The moments are held in their order, which a real crystal may have lost at 300 K. Another order, even of nearly the same energy, can halve or double a heavy mass.", "Values are capped at 50 mₑ. A heavier mass is only rough, and the interpolation's noise can make it far too light.", "These masses can depend strongly on the U, and with the same U two codes differed by a quarter in one of our tests. Real carriers in such a crystal may hop as small polarons, which are left out.", "Coordinates of k are in the reciprocal axes of the conventional cell.", "The remaining notes are on the crystal's structure and ground state.", "In our tests on five chlorides and bromides, the gap in r²SCAN with a U was up to 1.5 eV too narrow. We have tested no fluoride, whose gap may be several eV too narrow.", "r²SCAN+U can choose the wrong magnetic order, or give one to a crystal that really has none."], "caution": "Some of these results are doubtful; see the notes after them.", "structure": {"cell": {"a": 9.311, "b": 6.69, "c": 7.828, "beta": 114.82}, "sites": [["Sr", "4e", 0, 0.4514, 0.25], ["Co", "4a", 0, 0, 0], ["F", "4e", 0, 0.0664, 0.25], ["F", "8f", 0.0124, 0.2887, 0.9728], ["F", "8f", 0.2151, 0.0189, 0.6098]], "relaxed_in": "r²SCAN+U (U = 2.3 eV on Co)", "starting_structure": "a calculated one from the Alexandria database"}, "values": {"electron_mass_mₑ": "over 50", "electron_masses_by_direction_mₑ": {"at 4° from a": "over 50", "along b": "over 50", "at 4° from the normal to the ab plane": "over 50"}, "electron_density_of_states_mass_mₑ": 30, "effective_density_of_conduction_states_at_300_K_per_cm3": 4.1e+21, "conduction_bottom_at": "zone-boundary point k = (0.5, 0.5, −0.5)", "distance_to_the_next_conduction_band_of_its_spin_eV": 0.08, "hole_mass_mₑ": 6.4, "hole_masses_by_direction_mₑ": {"along b": 2.2, "at 2° from the normal to the bc plane": "over 50", "at 2° from c": "over 50"}, "hole_density_of_states_mass_mₑ": 16, "effective_density_of_valence_states_at_300_K_per_cm3": 1.5e+21, "valence_top_at": "zone-boundary point k = (0.5, 0.5, −0.5)", "distance_to_the_next_valence_band_of_its_spin_eV": 0.16}, "ground_state": {"method": "r²SCAN+U", "program": "dft", "energy_above_hull_meV_per_atom": 0, "magnetic_order": "antiferromagnetic"}, "notes_on_the_results": {"notes": ["Electrons, whose edge lies at the zone-boundary point k = (0.5, 0.5, −0.5): 84 mₑ at 4° from a, 160 along b and 610 at 4° from the normal to the ab plane, with a harmonic mean of 150. Their density-of-states mass, with all bands and valleys, is 30.0 mₑ. At the edge's own wavevector, the next band of its spin lies 0.19 eV higher. Among the states within 0.1 eV of the edge, that vertical distance falls to about 0.08 eV.", "Holes, whose edge lies at the zone-boundary point k = (0.5, 0.5, −0.5): 2.19 mₑ along b, 110 at 2° from the normal to the bc plane and 1000 at 2° from c, with a harmonic mean of 6.42. Their density-of-states mass, with all bands and valleys, is 15.5 mₑ. At the edge's own wavevector, the next band of its spin lies 0.37 eV lower. Among the states within 0.1 eV of the edge, that vertical distance falls to about 0.16 eV.", "The remaining notes are on the crystal's structure and ground state.", "Learned potentials relaxed some other structures of this formula and put them higher, and DFT didn't calculate them, so one may still be lower."], "on_the_method": {"known_error": "We have no test on magnets or on bands as narrow as its electrons' and holes', whose masses depend strongly on the functional and the U, and whose real carriers often hop as small polarons."}}, "run_times": {"this_property": ["r²SCAN+U single point with band energies, 5 runs (14 atoms, 192 k-points, spin-polarised): from 23 s (bands at 1 k-point) to 53 s (bands at 292 k-points) on 16 vCPUs (AMD EPYC), summing to 2.9 min.", "BoltzTraP2, band interpolation and Boltzmann transport (14 atoms, 8 bands, 383 irreducible k-points): 6 s on 4 vCPUs (AMD EPYC).", "Together these used 46 vCPU-minutes."]}}